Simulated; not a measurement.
{"formula": "HfS2", "space_group": "P-3m1", "property": "a dopant's or impurity's charge states, levels and formation energy", "of": {"defect": "B on S's site"}, "series": ["Guests on S's site in HfS2 (P-3m1)", "B on S's site in different crystals"], "results": {"r²SCAN+rVV10": {"method": {"name": "r²SCAN+rVV10 supercell at one k-point, searched from several starting structures in PBEsol, with more supplied afterwards, corrected for its size, and set against HSE06's band edges, with the energies of the states that are stable or nearly so from a larger supercell of 108 atoms at four k-points", "program": "VASP 6.6.1 for the supercells and the alignment of the band edges, and our DFT code for the host's permittivities, gap in HSE06 and competing phases, with our own scripts for the search, the relaxations and the size correction", "known_error": "As it's run here, against 16 measured levels of s and p elements on a site (12 in Si or Ge), this method was 0.09 eV off on average, or 7% of the gap (34% at worst), where guessing mid-gap is 31% off. That passed our mark. It gave no value for 2 more. The tests of the method as it's run here weren't blind: the calculation, and our rules for which values count, were refined after results on those cases had been seen, though nothing was fitted to them. Formation energies were checked only for 8 interstitial 3d metals in Si, and were 0.43 eV (16%) from measured ones on average, and mostly too low.", "formation_energies": "They are VASP's, all lowered by 0.01 eV, which is our DFT code's difference from it on single points at a charge of +3, each with its own elements. That is because VASP's PAW files here are lighter. At a charge of −3 the shifted energy still lies about 0.11 eV above our DFT code's."}, "values": {"host_band_gap_in_HSE06_eV": 1.85, "stable_charges": [5, 3, 1, -2, -3], "further_charges_may_be_stable": true, "transition_levels": [{"charges": "+5/+3", "above_valence_band_eV": 0.83, "below_conduction_band_eV": 1.03}, {"charges": "+3/+1", "above_valence_band_eV": 1.08, "below_conduction_band_eV": 0.77}, {"charges": "+1/-2", "above_valence_band_eV": 1.54, "below_conduction_band_eV": 0.31}, {"charges": "-2/-3", "above_valence_band_eV": 1.74, "below_conduction_band_eV": 0.11}], "formation_energy_with_fermi_level_at_valence_band_top_eV": {"+5": -0.49, "+4": 0.56, "+3": 1.17, "+2": 2.33, "+1": 3.33, "-1": 6.45, "-2": 7.96, "-3": 9.7}, "formation_energy_with_fermi_level_in_mid_gap_eV": 3.95, "growth_for_these_energies": {"favours_the_defect": "most", "chemical_potentials_from_elements_at_0_K_eV": {"B": -0.16, "S": -1.23}, "in_equilibrium_with": ["solid HfB₂ from the Materials Project"]}, "unpaired_electrons": {"+5": 0, "+3": 0, "+1": 0, "-2": 1, "-3": 0}, "capture_of_a_carrier": {"check_of_the_relaxation_energy": {"method": "r²SCAN+rVV10 in VASP, on its own structures, corrected for each cell's size", "in_the_first_supercell_at_one_k_point_eV": 0.35, "in_108_atoms_with_four_k_points_eV": 0.42}, "charge_before": 1, "captures": "hole", "zero_phonon_line_eV": 1.01, "relaxation_energy_eV": 0.35, "mean_phonon_energy_meV": 40, "huang_rhys_factor": 8.7, "classical_barrier_to_nonradiative_capture_eV": 0.32, "emission_peak_if_radiative_eV": 0.66, "emission_width_at_300_K_eV": 0.34}}, "bader_charges": {"method": "Bader's partition of r²SCAN+rVV10's density in our DFT code, on VASP's structures and spins, in units of e. They are usually much smaller than formal charges.", "by_the_cell's_charge": {"+5": {"guest": 1.69, "atom_that_it_replaces": -1.12, "nearest_neighbours": [{"element": "S", "count": 3, "mean_charge": -1.16, "in_the_perfect_crystal": -1.12}]}, "+3": {"guest": 0.85, "atom_that_it_replaces": -1.12, "nearest_neighbours": [{"element": "S", "count": 3, "mean_charge": -1.17, "in_the_perfect_crystal": -1.12}]}, "+1": {"guest": -0.16, "atom_that_it_replaces": -1.12, "nearest_neighbours": [{"element": "Hf", "count": 1, "mean_charge": 2.02, "in_the_perfect_crystal": 2.25}, {"element": "S", "count": 2, "mean_charge": -1.09, "in_the_perfect_crystal": -1.12}]}, "−2": {"guest": -1.29, "atom_that_it_replaces": -1.12, "nearest_neighbours": [{"element": "Hf", "count": 3, "mean_charge": 2.04, "in_the_perfect_crystal": 2.25}]}, "−3": {"guest": -1.42, "atom_that_it_replaces": -1.12, "nearest_neighbours": [{"element": "Hf", "count": 3, "mean_charge": 1.99, "in_the_perfect_crystal": 2.25}]}}}, "second_code": {"method": "Our DFT code repeated the stable states in r²SCAN+rVV10 as single points on VASP's structures and spins, with its own PAW files and its own energies of the elements. It then searched each for a lower electronic state, with the spin free and the atoms held. The structures, the band edges, any change in a larger supercell and any hydrogen-like estimate are taken from the first calculation, so those aren't checked.", "levels_above_valence_band": {"(+5/+3)": {"VASP_eV": 0.83, "dft_eV": 0.82, "difference_as_percent_of_the_gap": -0.7}, "(+3/+1)": {"VASP_eV": 1.08, "dft_eV": 1.08, "difference_as_percent_of_the_gap": 0.2}, "(+1/−2)": {"VASP_eV": 1.54, "dft_eV": 1.52, "difference_as_percent_of_the_gap": -1.3}, "(−2/−3)": {"VASP_eV": 1.74, "dft_eV": 1.71, "difference_as_percent_of_the_gap": -2.1}}, "formation_energy_from_the_elements_in_mid_gap": {"VASP_eV": 5.02, "dft_eV": 5.01, "difference_as_percent": -0.1}, "search_by_charge": {"+5": "It found no state more than 0.05 eV lower.", "+3": "It found no state more than 0.05 eV lower.", "+1": "It found no state more than 0.05 eV lower.", "−2": "It found no state more than 0.05 eV lower.", "−3": "It found a state 0.05 eV below its first run, with opposed moments and no net spin."}}}, "HSE06": {"method": {"name": "HSE06 supercell at one k-point, with the atoms relaxed from where r²SCAN+rVV10 left them after a search in PBEsol, and from the structures that were supplied afterwards, and corrected for its size, with r²SCAN+rVV10's changes of energy in a larger supercell of 108 atoms at four k-points", "program": "Our DFT code, after the semilocal runs in VASP 6.6.1, with our own scripts for the search, the relaxations and the size correction", "known_error": "As it's run here, against 18 measured levels of s and p elements on a site (13 in Si or Ge), this method was 0.08 eV off on average, or 9% of the gap (36% at worst), and mostly too high, where guessing mid-gap is 32% off. That passed our mark. The tests of the method as it's run here weren't blind: the calculation, and our rules for which values count, were refined after results on those cases had been seen, though nothing was fitted to them."}, "values": {"host_band_gap_eV": 1.86, "stable_charges": [5, 3, 1, -2], "further_charges_may_be_stable": true, "transition_levels": [{"charges": "+5/+3", "above_valence_band_eV": 0.9, "below_conduction_band_eV": 0.97}, {"charges": "+3/+1", "above_valence_band_eV": 1.12, "below_conduction_band_eV": 0.75}, {"charges": "+1/-2", "above_valence_band_eV": 1.7, "below_conduction_band_eV": 0.16}]}}, "DD-RSH-CAM": {"method": {"name": "DD-RSH-CAM supercell at one k-point, with the atoms relaxed from where r²SCAN+rVV10 left them after a search in PBEsol, and from the structures that were supplied afterwards, and corrected for its size, with r²SCAN+rVV10's changes of energy in a larger supercell of 108 atoms at four k-points", "program": "Our DFT code, after the semilocal runs in VASP 6.6.1, with our own scripts for the search, the relaxations and the size correction", "known_error": "As it's run here, against 16 measured levels of s and p elements on a site (13 in Si or Ge), this method was 0.10 eV off on average, or 10% of the gap (42% at worst), and mostly too high, where guessing mid-gap is 31% off. That passed our mark. It gave no value for 2 more. The tests of the method as it's run here weren't blind: the calculation, and our rules for which values count, were refined after results on those cases had been seen, though nothing was fitted to them."}, "values": {"host_band_gap_eV": 2.07, "stable_charges": [5, 3, 1, -2, -3], "further_charges_may_be_stable": true, "transition_levels": [{"charges": "+5/+3", "above_valence_band_eV": 1.01, "below_conduction_band_eV": 1.05}, {"charges": "+3/+1", "above_valence_band_eV": 1.26, "below_conduction_band_eV": 0.8}, {"charges": "+1/-2", "above_valence_band_eV": 1.83, "below_conduction_band_eV": 0.24}, {"charges": "-2/-3", "above_valence_band_eV": 1.98, "below_conduction_band_eV": 0.08}]}}}, "formation_energy_from_the_elements_in_mid_gap": {"about": "The guest comes from its element at 0 K, and any atom that it replaces returns to its own, so no compound limits their chemical potentials. The Fermi level is in the middle of HSE06's gap, and each method has its own lowest charge there. The elements have r²SCAN's structures and magnetic orders in each method, but for weak moments and moves worth under 0.05 eV, and any change that r²SCAN found in a larger supercell is added in each. Unless it's noted otherwise, the r²SCAN and rev-vdW-DF2 values are VASP's, shifted by our DFT code's difference from it on single points in r²SCAN. The HSE06 value comes from the same code and supercells as its levels, with no dispersion forces. The rev-vdW-DF2 value comes from single points in VASP on r²SCAN's structures and spins, at each charge within 0.5 eV of the lowest in r²SCAN. HSE06's and rev-vdW-DF2's formation energies haven't been checked against measurements.", "r²SCAN+rVV10": {"program": "VASP, shifted towards our DFT code", "charge": 3, "energy_eV": 5.01}, "HSE06": {"program": "our DFT code", "charge": 3, "energy_eV": 4.71, "by_charge_with_fermi_level_at_valence_band_top_eV": {"+5": 0.12, "+3": 1.92, "+1": 4.14, "−2": 9.26}}, "rev-vdW-DF2": {"program": "VASP, shifted towards our DFT code", "charge": 3, "energy_eV": 4.63}, "agreement": {"on_the_sign": "they agree", "spread_eV": 0.38, "spread_as_percent_of_the_mean_size": 8}}, "explaining_quantities": {"about": "These are for the first supercell, and the charges that came out stable, except those whose energy is only an estimate. Each functional relaxes from the last one's structure, and stops once it's predicted to gain under 8 meV more (16 in r²SCAN, after its first step), so distances may be a few hundredths of an Å off its own minimum, or still the last one's. One k-point can split bonds that should be equal, by as much as 6% for a soft centre in a narrow gap, and so a splitting of that size doesn't show a real distortion. A guest's move off its site may be false too. Orbitals are Kohn–Sham ones at the supercell's one k-point, which misses the band edges, and count from that functional's own valence-band top with no correction for the cell's charge, so they aren't transition levels. The nearest atoms needn't all be bonded.", "host_band_edges_on_r²SCAN+rVV10's_structure_with_the_mean_potentials_aligned": {"r²SCAN+rVV10": {"valence_band_top_eV": 0.0, "conduction_band_bottom_eV": 1.35}, "HSE06": {"valence_band_top_eV": -0.3, "conduction_band_bottom_eV": 1.56}}, "host_static_permittivity_in_r²SCAN_principal_values": [5.4, 35.5, 35.5], "r²SCAN+rVV10": {"moments_and_shares": "within VASP's atomic spheres", "nearest_atoms_of_the_replaced_atom_Å": {"Hf": [2.54, 2.54, 2.54]}, "by_charge": {"+5": {"nearest_atoms_Å": {"S": [1.83, 1.83, 1.84]}, "guest_off_its_site_Å": 2.91, "largest_move_of_a_host_atom_Å": 0.34, "the_cell's_moment_μB": 0, "highest_filled_orbital": {"percent_on_the_guest": 0}, "lowest_empty_orbital": {"eV": 1.28, "percent_on_the_guest": 10}}, "+3": {"nearest_atoms_Å": {"S": [1.94, 1.97, 1.98]}, "guest_off_its_site_Å": 2.31, "largest_move_of_a_host_atom_Å": 0.38, "the_cell's_moment_μB": 0, "highest_filled_orbital": {"eV": -0.17, "percent_on_the_guest": 7}, "lowest_empty_orbital": {"eV": 1.18, "percent_on_the_guest": 0}}, "+1": {"nearest_atoms_Å": {"S": [1.92, 1.93], "Hf": [2.24, 2.36]}, "guest_off_its_site_Å": 1.98, "largest_move_of_a_host_atom_Å": 0.56, "the_cell's_moment_μB": 0, "highest_filled_orbital": {"eV": 0.37, "percent_on_the_guest": 18}, "lowest_empty_orbital": {"eV": 1.25, "percent_on_the_guest": 1}}, "-2": {"nearest_atoms_Å": {"Hf": [2.23, 2.26, 2.27]}, "guest_off_its_site_Å": 0.25, "largest_move_of_a_host_atom_Å": 0.22, "the_cell's_moment_μB": 1, "moment_on_the_guest_μB": 0.27, "highest_filled_orbital": {"eV": 1.2, "percent_on_the_guest": 22}, "lowest_empty_orbital": {"eV": 1.41, "percent_on_the_guest": 2}}, "-3": {"nearest_atoms_Å": {"Hf": [2.2, 2.21, 2.21]}, "guest_off_its_site_Å": 0.25, "largest_move_of_a_host_atom_Å": 0.2, "the_cell's_moment_μB": 0, "highest_filled_orbital": {"eV": 1.29, "percent_on_the_guest": 25}, "lowest_empty_orbital": {"eV": 1.39, "percent_on_the_guest": 5}}}}, "HSE06": {"moments_and_shares": "Hirshfeld's and Voronoi's, in our DFT code", "nearest_atoms_of_the_replaced_atom_Å": {"Hf": [2.54, 2.54, 2.54]}, "by_charge": {"+5": {"nearest_atoms_Å": {"S": [1.82, 1.83, 1.84]}, "guest_off_its_site_Å": 2.9, "largest_move_of_a_host_atom_Å": 0.35, "the_cell's_moment_μB": 0, "highest_filled_orbital": {"eV": -0.22, "percent_on_the_guest": 0}, "lowest_empty_orbital": {"eV": 1.8, "percent_on_the_guest": 12}}, "+3": {"nearest_atoms_Å": {"S": [1.93, 1.97, 1.98]}, "guest_off_its_site_Å": 2.29, "largest_move_of_a_host_atom_Å": 0.38, "the_cell's_moment_μB": 0, "highest_filled_orbital": {"eV": -0.15, "percent_on_the_guest": 14}, "lowest_empty_orbital": {"eV": 1.69, "percent_on_the_guest": 2}}, "+1": {"nearest_atoms_Å": {"S": [1.92, 1.94], "Hf": [2.23, 2.36, 2.4]}, "guest_off_its_site_Å": 1.96, "largest_move_of_a_host_atom_Å": 0.57, "the_cell's_moment_μB": 0, "highest_filled_orbital": {"eV": 0.41, "percent_on_the_guest": 26}, "lowest_empty_orbital": {"eV": 1.77, "percent_on_the_guest": 3}}, "-2": {"nearest_atoms_Å": {"Hf": [2.23, 2.24, 2.25]}, "guest_off_its_site_Å": 0.26, "largest_move_of_a_host_atom_Å": 0.22, "the_cell's_moment_μB": 1, "moment_on_the_guest_μB": 0.39, "highest_filled_orbital": {"eV": 1.38, "percent_on_the_guest": 37}, "lowest_empty_orbital": {"eV": 1.88, "percent_on_the_guest": 1}}}}, "DD-RSH-CAM": {"moments_and_shares": "Hirshfeld's and Voronoi's, in our DFT code", "nearest_atoms_of_the_replaced_atom_Å": {"Hf": [2.54, 2.54, 2.54]}, "by_charge": {"+5": {"nearest_atoms_Å": {"S": [1.82, 1.83, 1.84]}, "guest_off_its_site_Å": 2.9, "largest_move_of_a_host_atom_Å": 0.35, "the_cell's_moment_μB": 0, "highest_filled_orbital": {"eV": -0.22, "percent_on_the_guest": 0}, "lowest_empty_orbital": {"eV": 2.01, "percent_on_the_guest": 11}}, "+3": {"nearest_atoms_Å": {"S": [1.93, 1.97, 1.98]}, "guest_off_its_site_Å": 2.3, "largest_move_of_a_host_atom_Å": 0.38, "the_cell's_moment_μB": 0, "highest_filled_orbital": {"eV": -0.13, "percent_on_the_guest": 16}, "lowest_empty_orbital": {"eV": 1.9, "percent_on_the_guest": 2}}, "+1": {"nearest_atoms_Å": {"S": [1.92, 1.94], "Hf": [2.24, 2.37]}, "guest_off_its_site_Å": 1.97, "largest_move_of_a_host_atom_Å": 0.57, "the_cell's_moment_μB": 0, "highest_filled_orbital": {"eV": 0.45, "percent_on_the_guest": 25}, "lowest_empty_orbital": {"eV": 1.98, "percent_on_the_guest": 3}}, "-2": {"nearest_atoms_Å": {"Hf": [2.23, 2.25, 2.27]}, "guest_off_its_site_Å": 0.25, "largest_move_of_a_host_atom_Å": 0.22, "the_cell's_moment_μB": 1, "moment_on_the_guest_μB": 0.4, "highest_filled_orbital": {"eV": 1.43, "percent_on_the_guest": 36}, "lowest_empty_orbital": {"eV": 2.11, "percent_on_the_guest": 1}}, "-3": {"nearest_atoms_Å": {"Hf": [2.21, 2.21, 2.21]}, "guest_off_its_site_Å": 0.24, "the_cell's_moment_μB": 0, "highest_filled_orbital": {"eV": 1.54, "percent_on_the_guest": 30}, "lowest_empty_orbital": {"eV": 2.06, "percent_on_the_guest": 7}}}}}, "structure": {"host": {"relaxed_in": "r²SCAN+rVV10", "relaxed_by": "our DFT code", "cell": {"a": 3.63, "c": 5.88}, "sites": [["Hf", "1a", 0, 0, 0], ["S", "2d", "1/3", "2/3", 0.2446]], "starting_structure": "a calculated one from the Materials Project"}, "defect_in_r²SCAN+rVV10": {"supercell_vectors_Å": [[10.891, 0.0, 0.0], [5.446, 9.432, 0.0], [0.0, 0.0, 11.76]], "the_16_nearest_atoms_from_the_guest_by_charge_Å": {"+5": [["S", 1.59, -0.9, 0.01], ["S", -1.59, -0.91, 0.0], ["S", 0.01, 1.84, 0.03], ["Hf", 0.0, -2.2, 1.78], ["Hf", -1.9, 1.08, 1.81], ["Hf", 1.91, 1.08, 1.81], ["S", 0.0, -0.02, 3.08], ["S", -3.58, 2.04, 0.16], ["S", 3.58, 2.04, 0.16], ["S", 0.0, -4.14, 0.15], ["Hf", 0.0, 4.21, 1.5], ["Hf", -3.7, -2.15, 1.53], ["Hf", 3.71, -2.16, 1.55], ["S", -1.79, 3.02, -2.92], ["S", 1.8, 3.03, -2.9], ["S", -3.53, 0.0, -2.92]], "+3": [["S", 0.15, 0.09, 1.93], ["S", -1.7, 0.84, -0.52], ["S", -0.06, -1.91, -0.53], ["Hf", 0.02, 2.04, -2.04], ["Hf", 1.82, -1.06, -2.1], ["Hf", -1.88, -1.13, -2.32], ["S", 0.04, 0.0, -3.53], ["S", 0.07, 4.1, -0.57], ["Hf", -1.79, -1.02, 3.64], ["S", -1.71, -3.1, 2.22], ["S", -3.56, -2.09, -0.68], ["S", 3.61, -2.03, -0.59], ["S", -3.55, 0.08, 2.22], ["Hf", 1.98, -1.02, 3.62], ["Hf", 0.1, 2.24, 3.63], ["S", 1.91, -3.11, 2.23]], "+1": [["S", -1.38, -1.01, -0.87], ["S", 0.21, 1.72, -0.85], ["Hf", -1.76, 1.06, 0.89], ["Hf", 0.5, -2.29, 0.28], ["Hf", 2.27, 0.74, 0.25], ["S", 2.47, -1.38, -1.12], ["S", -3.25, 1.91, -0.85], ["S", 0.4, -0.2, -3.94], ["Hf", -3.21, -2.29, 0.53], ["S", -1.29, -3.28, 1.86], ["S", -3.41, -0.26, 2.09], ["S", 2.21, 2.79, 1.85], ["Hf", 0.42, 3.99, 0.57], ["S", -1.46, 3.15, 2.11], ["S", 2.18, -3.22, 1.89], ["S", 3.92, -0.22, 1.88]], "-2": [["Hf", 1.69, 0.97, -1.09], ["Hf", -1.69, 1.02, -1.11], ["Hf", 0.05, -1.98, -1.11], ["S", -1.8, -1.05, -2.59], ["S", 0.03, 2.16, -2.63], ["S", 1.89, -1.07, -2.63], ["S", -3.62, 0.02, 0.28], ["S", -1.78, -3.16, 0.27], ["S", -1.79, 3.18, 0.28], ["S", 1.84, 3.16, 0.27], ["S", 1.86, -3.14, 0.28], ["S", 3.66, 0.0, 0.27], ["S", -1.75, -1.01, 3.25], ["S", 1.84, -1.02, 3.25], ["S", 0.04, 2.12, 3.26], ["Hf", -3.57, -2.07, -1.11]], "-3": [["Hf", -1.68, 0.96, -1.06], ["Hf", 1.68, 0.96, -1.07], ["Hf", 0.0, -1.93, -1.08], ["S", 0.01, 2.12, -2.61], ["S", -1.86, -1.07, -2.62], ["S", 1.86, -1.07, -2.62], ["S", 1.82, 3.16, 0.28], ["S", -1.83, 3.17, 0.28], ["S", 3.66, -0.01, 0.28], ["S", -3.66, -0.01, 0.28], ["S", -1.82, -3.17, 0.27], ["S", 1.83, -3.18, 0.27], ["S", -1.79, -1.03, 3.24], ["S", 1.79, -1.03, 3.24], ["S", 0.0, 2.11, 3.25], ["Hf", 0.0, 4.15, -1.13]]}}}, "notes": {"on all the methods": ["Charges from +5 to −3 were calculated, in a supercell of 54 atoms whose images lie 10.9 Å apart. There, at one mean-value k-point, away from Γ, VASP relaxed 151 defect structures with PBEsol, and then, with r²SCAN+rVV10, the best at each charge that the defect held. A relaxation stops, often at its first step in the second functional, once it is predicted to gain under 4 meV more in the first or 8 meV in the second (16 after its first step), and that gain is counted. One that runs out of steps may have up to 50 meV left. The size correction (after Kumagai and Oba) uses a static permittivity of 5 to 36 by axis. Of the structures in PBEsol, 88 began from random distortions, at charges of +5, +3, +2, +1, 0, −1, −2 and −3, and eight of these came to no usable end. Where PBEsol left other forms near the best there, the lowest few were relaxed in r²SCAN+rVV10 too. Last, 13 in PBEsol began from the best structure of a nearby charge. That stage, with its finds carried to nearby charges, lowered the first supercell's own state by 0.14 eV at +3. Since the first supercell's size can decide between close structures, eight more of them, at charges of +5, +4, +3 and +2, were relaxed in r²SCAN+rVV10 in a larger one too. For the charge +3 such a structure lies 0.16 eV (9% of HSE06's gap) below the earlier choice there, and 0.07 eV above it in the first supercell. It takes that one's place in both cells. Unless it was supplied later, a structure that was replaced didn't go on to the hybrids, in which it could be the lower. After all that, one more structure was supplied, since other runs of ours suggested a lower state or a further stable charge. At +4 there was one from an earlier pass of this study, which the present one had replaced or dropped. That one was relaxed in r²SCAN+rVV10 in the first supercell and, if it was sound there, in the larger one, which decides. That lowered r²SCAN+rVV10's own state by 0.23 eV at +4. No such find was supplied at other charges, whose changes in the larger supercell stay as they were.", "At a charge of +1, +3 and +5 it has moved so far that it is really an interstitial beside a vacancy.", "At a charge of +5 the larger supercell changed the energy by far more than is usual, so the two cells may have relaxed to different structures, and the energies and levels there are less sure.", "Only the nearest neighbours are listed, so longer bonds may be left out.", "Every value leaves out spin–orbit coupling, which in r²SCAN+rVV10 hardly changes the host's gap.", "The host was relaxed with its symmetry kept. On a coarser k-mesh that both codes took, VASP's gap with the supercell's PAW files differs from our DFT code's in HSE06 by −0.019 eV (−1.0%), and in DD-RSH-CAM by −0.070 eV (−3.4%). The conduction-band bottom is set by our DFT code's gap, so depths below it from VASP's cells would change by as much against VASP's own.", "DD-RSH-CAM's share of exact exchange comes from the electronic permittivity in r²SCAN, and wasn't made self-consistent. Fitted to the screening in the random-phase approximation on r²SCAN's bands, its inverse range is 1.31 Å⁻¹.", "The search can still miss a lower structure. In 91 settled defects of a random sample, twelve further random starting structures at each charge that they held lowered the least energy at some Fermi level by over 0.1 eV in 11, in r²SCAN's first supercell. The median of those falls was 0.4 eV (17% of the gap), and the largest 1.9 eV. Counting unstable charges too, 27 of 424 states fell by over 0.1 eV. This record's values include no such further random structures.", "At a charge of +3, the search's last stage replaced its earlier state, for a gain of under 0.5 eV. That earlier state could still be the lower in a larger supercell or a hybrid.", "To scale any error here, 0.1 eV is 5.4% of this crystal's gap in HSE06. The tests and other runs of ours that the methods' notes cite mostly used earlier builds of the programs."], "on r²SCAN+rVV10": ["At a charge of −3, r²SCAN+rVV10 in our DFT code has a state with opposed moments and no net spin that lies 0.05 eV lower on the same structure. It has a carrier in a wide orbital, which that functional's narrow gap favours, so it may be false.", "Aligned by the mean electrostatic potential, HSE06's valence-band top lies 0.30 eV below r²SCAN+rVV10's, and its conduction-band bottom 0.20 eV above r²SCAN+rVV10's, whose gap is 1.35 eV with the supercell's settings. Unless it is said below, a deep level stays put while those edges move, so its depth changes by that edge's shift.", "With r²SCAN+rVV10, VASP also relaxed the states that are stable or nearly so in a larger supercell, of 108 atoms whose images lie 13.9 Å apart, and corrected them likewise. That changed their energies by +2.41 eV at +5, +0.45 eV at +4, +0.28 eV at +3, −0.25 eV at +2, +0.03 eV at +1, +0.09 eV at 0, −0.03 eV at −1, −0.19 eV at −2 and −0.17 eV at −3. In that cell they and the perfect crystal were last relaxed with four k-points in place of one, which by itself changed their energies by up to 0.02 eV, except that a state with a trapped or a widely spread carrier kept one, and takes that change from a state without it. The results include those changes, while the structures and the relaxation that follows a capture are the first cell's. Any other charge takes the change of the nearest one that was repeated, or of that one's earlier structure where the larger cell chose another. Counting from the valence-band top, and with the structures that the larger cell chose, the first cell alone gave (+5/+1) unsettled at 1.55 eV; (+1/−1) at 1.59 eV; (−1/−2) at 1.66 eV; (−2/−3) at 1.73 eV. A still larger cell might move (+5/+3), (+3/+1) and the formation energy by up to as much again, either way.", "The level (+5/+3) takes more than one electron at once (negative U), and there the charge +4 lies 0.22 eV higher. The level (+3/+1) takes more than one electron at once, but there the charge +2 lies 0.08 eV higher, so near that a negative U isn't shown. The level (+1/−2) takes more than one electron at once (negative U), and there the charge 0 lies 0.29 eV higher by a hydrogen-like estimate and −1 lies 0.04 eV higher.", "At a charge of −3, it has 3 Hf at 2.21 Å, where S had 3 Hf at 2.54 Å. At a charge of −2, with one unpaired electron and 56% of the atoms' spin on one B and one Hf, it has 3 Hf at 2.23 to 2.27 Å, where S had 3 Hf at 2.54 Å, and lies 0.3 Å off the site. At a charge of +1, it has 2 S at 1.93 Å and 3 Hf at 2.24 to 2.40 Å, where S had 3 Hf at 2.54 Å, and lies 2.0 Å off the site. At a charge of +3, it has 3 S at 1.94 to 1.98 Å, where S had 3 Hf at 2.54 Å (of which 3 Hf are now 2.89 to 4.98 Å away), and lies 2.3 Å off the site. At a charge of +5, it has 3 S at 1.84 Å, where S had 3 Hf at 2.54 Å (of which 3 Hf are now 5.10 to 5.14 Å away), and lies 2.9 Å off the site.", "At a charge of +1 the defect can capture a hole from the valence-band top, which frees 1.01 eV. The atoms then move, by 2.4 amu^½ Å in mass-weighted distance, and give 0.35 eV to phonons, so the emission peaks at 0.66 eV. Of that relaxation, 0.16 eV is the correction for the cell's size, mostly for the ions' polarisation beyond it. The motion and its forces are only those within the cell. By the forces that set off that motion, the phonons' mean energy is 40 meV, and so the Huang–Rhys factor is 8.7. That makes the band 0.28 eV wide at half its height in the cold, and 0.34 eV at 300 K. The two states' parabolas cross 0.32 eV up, which is the classical barrier to capture without light. Any error in HSE06's gap passes into these energies. This capture is at the level (+2/+1), 1.01 eV above the valence-band top and 0.85 eV below the conduction-band bottom. That isn't among the levels above, since the state at a charge of +2 misses being stable by 0.08 eV where it comes nearest. In that state, with one unpaired electron and 57% of the atoms' spin on one Hf and one B, it has 2 S at 1.89 Å and 3 Hf at 2.31 to 2.45 Å, where S had 3 Hf at 2.54 Å, and lies 2.1 Å off the site. Stiff modes rule the phonons' mean energy, so the Huang–Rhys factor is a lower bound. In our tests of an earlier version of this method in GaN, emission peaks were 0.15 to 0.9 eV too low, or 4 to 26% of its gap.", "That near the conduction-band bottom, and at so high a charge, (−2/−3) may not lie in the gap at all, given the error of the correction for the cell's size. At a charge of +5 the correction for the cell's size is −1.5 eV. It takes the charge as a point, and hasn't been tested here at so high a charge, so what rests on that state is less sure than usual.", "With the Fermi level less than 0.10 eV above the valence-band top its energy is below zero, so it would form until it had pushed the Fermi level back.", "The size correction reaches 1.5 eV in the first supercell, so the energy at a charge of +5 is less sure. The level (−2/−3) lies inside r²SCAN's own conduction band, and would leave the gap if it moved with that edge to HSE06's.", "The chemical potentials rest on energies at 0 K in r²SCAN+rVV10, by our DFT code, of the elements, the host and any competing phases, each relaxed within its symmetry and searched for lower magnetic states in small cells. Those phases were picked from lists of known and predicted crystals by earlier calculations and learned potentials' estimates, so one may have been missed. Unmeasured cells that seem to be only the host with a little of the guest weren't counted.", "The formation energy depends only on the difference between the two chemical potentials, and other pairs may give the same."], "on HSE06": ["Our DFT code then relaxed the perfect cell and eleven of the defect's structures in HSE06, on the same lattice but without dispersion forces. The perfect cell's atoms moved by up to 0.01 Å, which gained 0.01 eV, and the defect's structures were given the same moves beforehand. The valence-band top and the gap of 1.86 eV are HSE06's by our DFT code for the crystal's own cell, whose atoms were relaxed likewise, but on a k-mesh and with its symmetry kept. That widened the gap by 0.01 eV.", "At each structure's end our DFT code searched for a lower electronic state, with the net spin free. The atoms were held in that search, so it can miss a state that is lower only once they have moved. At a charge of −3 it found a state 0.09 eV lower, with a net moment of 0.0 μB, which isn't counted, since a carrier is in a band or a wide orbital there, which gains too much by exchange with itself in so small a cell.", "Last, this hybrid relaxed the defect straight from each supplied structure. At +4 that gave the state that counts, whose gain on relaxing is from there.", "With r²SCAN+rVV10, VASP also relaxed the states that are stable or nearly so in a larger supercell, of 108 atoms whose images lie 13.9 Å apart, and corrected them likewise. That changed their energies by +2.41 eV at +5, +0.45 eV at +4, +0.28 eV at +3, −0.25 eV at +2, +0.03 eV at +1, +0.09 eV at 0, −0.03 eV at −1, −0.19 eV at −2 and −0.17 eV at −3. In that cell they and the perfect crystal were last relaxed with four k-points in place of one, which by itself changed their energies by up to 0.02 eV, except that a state with a trapped or a widely spread carrier kept one, and takes that change from a state without it. HSE06 wasn't run in that cell, and its energies at those charges are given the same changes. A still larger cell might move a level by up to as much again, either way. Any other charge takes the change of the nearest one that was repeated, or of that one's earlier structure where the larger cell chose another.", "As the Fermi level rises through the gap, the defect's charge goes from +5 to +3, then +1, then −2. (+5/+3) lies 0.90 eV above the valence-band top and 0.97 eV below the conduction-band bottom. It takes more than one electron at once (negative U), and there the charge +4 lies 0.33 eV higher. (+3/+1) lies 1.12 eV above the valence-band top and 0.75 eV below the conduction-band bottom. It takes more than one electron at once (negative U), and there the charge +2 lies 0.15 eV higher. (+1/−2) lies 1.70 eV above the valence-band top and 0.16 eV below the conduction-band bottom. It takes more than one electron at once, but there the charge 0 lies 0.04 eV higher and −1 lies 0.04 eV higher, so near that a negative U isn't shown.", "Counting from the valence-band top, the study from r²SCAN+rVV10's energies, in HSE06's gap of 1.85 eV on r²SCAN's structure, has (+5/+3) at 0.83 eV; (+3/+1) at 1.08 eV; (+1/−2) at 1.54 eV; (−2/−3) at 1.74 eV.", "At a charge of −2, with one unpaired electron and 57% of the atoms' spin on one B and one Hf, it has 3 Hf at 2.24 Å, where S had 3 Hf at 2.55 Å, and lies 0.3 Å off the site. At a charge of +1, it has 2 S at 1.93 Å and 3 Hf at 2.23 to 2.40 Å, where S had 3 Hf at 2.55 Å, and lies 2.0 Å off the site. At a charge of +3, it has 3 S at 1.93 to 1.98 Å, where S had 3 Hf at 2.55 Å (of which 3 Hf are now 2.88 to 5.00 Å away), and lies 2.3 Å off the site. At a charge of +5, it has 3 S at 1.83 Å, where S had 3 Hf at 2.55 Å (of which 3 Hf are now 5.11 to 5.15 Å away), and lies 2.9 Å off the site.", "The defect's own relaxation in HSE06 gained 0.03 eV at +5, 0.03 eV at +4, 0.03 eV at +3, 0.02 eV at +2, 0.02 eV at +1, 0.02 eV at 0, 0.02 eV at −1, 0.03 eV at −2 and 0.02 eV at −3.", "The following capture's numbers are only for information, and aren't settled, since one of its two states isn't counted as stable. At a charge of +1 the defect can capture a hole from the valence-band top, which frees 0.97 eV. The atoms then move, by 2.5 amu^½ Å in mass-weighted distance, and give 0.39 eV to phonons, so the emission peaks at 0.57 eV. Of that relaxation, 0.16 eV is the correction for the cell's size, mostly for the ions' polarisation beyond it. The motion and its forces are only those within the cell. By the forces that set off that motion, the phonons' mean energy is 46 meV, and so the Huang–Rhys factor is 8.6. That makes the band 0.31 eV wide at half its height in the cold, and 0.37 eV at 300 K. The two states' parabolas cross 0.21 eV up, which is the classical barrier to capture without light. Any error in HSE06's gap passes into these energies. This capture is at the level (+2/+1), 0.97 eV above the valence-band top and 0.90 eV below the conduction-band bottom. That isn't among the levels above, since the state at a charge of +2 misses being stable by 0.15 eV where it comes nearest. In that state, with one unpaired electron and 46% of the atoms' spin on one Hf and one B, it has 2 S at 1.89 Å and 3 Hf at 2.31 to 2.45 Å, where S had 3 Hf at 2.55 Å, and lies 2.1 Å off the site.", "That near the conduction-band bottom, and at so high a charge, (+1/−2) may not lie in the gap at all, given the error of the correction for the cell's size. At a charge of +5 the correction for the cell's size is −0.7 eV. It takes the charge as a point, and hasn't been tested here at so high a charge, so what rests on that state is less sure than usual."], "on DD-RSH-CAM": ["Our DFT code then relaxed the perfect cell and eleven of the defect's structures in DD-RSH-CAM, on the same lattice but without dispersion forces. The perfect cell's atoms moved by up to 0.01 Å, which gained 0.02 eV, and the defect's structures were given the same moves beforehand. The valence-band top and the gap of 2.07 eV are DD-RSH-CAM's by our DFT code for the crystal's own cell, whose atoms were relaxed likewise, but on a k-mesh and with its symmetry kept. That hardly changed the gap. DD-RSH-CAM's share of exact exchange falls from 100% at short range to 13% at long range, which is the inverse of the crystal's electronic permittivity, and is half way between at 0.4 Å. Where a band edge is made of d levels whose shell isn't full, DD-RSH-CAM's gap can be far too wide: by 1 to 3 eV in the monoxides from MnO to NiO (Liu et al., 2020, J. Phys.: Condens. Matter 32, 015502). In our tests it is 0.7 eV too wide in TiO₂, whose shell is empty, and in LiCoO₂, whose cobalt has no moment, it is 6.5 eV where HSE06 gives 4.2.", "At each structure's end our DFT code searched for a lower electronic state, with the net spin free. The atoms were held in that search, so it can miss a state that is lower only once they have moved. At a charge of −3 it found a state 0.10 eV lower, with a net moment of 0.0 μB, which isn't counted, since a carrier is in a band or a wide orbital there, which gains too much by exchange with itself in so small a cell.", "Last, this hybrid relaxed the defect straight from each supplied structure. At +4 that gave the state that counts, whose gain on relaxing is from there.", "With r²SCAN+rVV10, VASP also relaxed the states that are stable or nearly so in a larger supercell, of 108 atoms whose images lie 13.9 Å apart, and corrected them likewise. That changed their energies by +2.41 eV at +5, +0.45 eV at +4, +0.28 eV at +3, −0.25 eV at +2, +0.03 eV at +1, +0.09 eV at 0, −0.03 eV at −1, −0.19 eV at −2 and −0.17 eV at −3. In that cell they and the perfect crystal were last relaxed with four k-points in place of one, which by itself changed their energies by up to 0.02 eV, except that a state with a trapped or a widely spread carrier kept one, and takes that change from a state without it. DD-RSH-CAM wasn't run in that cell, and its energies at those charges are given the same changes. A still larger cell might move a level by up to as much again, either way. Any other charge takes the change of the nearest one that was repeated, or of that one's earlier structure where the larger cell chose another.", "As the Fermi level rises through the gap, the defect's charge goes from +5 to +3, then +1, then −2, then −3. (+5/+3) lies 1.01 eV above the valence-band top and 1.05 eV below the conduction-band bottom. It takes more than one electron at once (negative U), and there the charge +4 lies 0.30 eV higher. (+3/+1) lies 1.26 eV above the valence-band top and 0.80 eV below the conduction-band bottom. It takes more than one electron at once (negative U), and there the charge +2 lies 0.16 eV higher. (+1/−2) lies 1.83 eV above the valence-band top and 0.24 eV below the conduction-band bottom. It takes more than one electron at once, but there the charge 0 lies 0.02 eV higher and −1 lies 0.06 eV higher, so near that a negative U isn't shown. (−2/−3) lies 1.98 eV above the valence-band top and 0.08 eV below the conduction-band bottom.", "Counting from the valence-band top, the study from r²SCAN+rVV10's energies, in HSE06's gap of 1.9 eV, has (+5/+3) at 0.83 eV; (+3/+1) at 1.08 eV; (+1/−2) at 1.54 eV; (−2/−3) at 1.74 eV. That puts (+5/+3) 1.03 eV, (+3/+1) 0.77 eV, (+1/−2) 0.31 eV and (−2/−3) 0.11 eV below HSE06's conduction-band bottom.", "At a charge of −3, it has 3 Hf at 2.21 Å, where S had 3 Hf at 2.55 Å. At a charge of −2, with one unpaired electron and 57% of the atoms' spin on one B and one Hf, it has 3 Hf at 2.23 to 2.27 Å, where S had 3 Hf at 2.55 Å. At a charge of +1, it has 2 S at 1.93 Å and 3 Hf at 2.24 to 2.40 Å, where S had 3 Hf at 2.55 Å, and lies 2.0 Å off the site. At a charge of +3, it has 3 S at 1.93 to 1.98 Å, where S had 3 Hf at 2.55 Å (of which 3 Hf are now 2.89 to 5.00 Å away), and lies 2.3 Å off the site. At a charge of +5, it has 3 S at 1.83 Å, where S had 3 Hf at 2.55 Å (of which 3 Hf are now 5.12 to 5.15 Å away), and lies 2.9 Å off the site.", "The defect's own relaxation in DD-RSH-CAM gained 0.02 eV at +5, 0.03 eV at +4, 0.02 eV at +3, 0.01 eV at +2, 0.01 eV at +1, 0.01 eV at 0, 0.01 eV at −1, 0.01 eV at −2 and 0.01 eV at −3.", "The following capture's numbers are only for information, and aren't settled, since one of its two states isn't counted as stable. At a charge of +1 the defect can capture a hole from the valence-band top, which frees 1.10 eV. The atoms then move, by 2.5 amu^½ Å in mass-weighted distance, and give 0.39 eV to phonons, so the emission peaks at 0.72 eV. Of that relaxation, 0.16 eV is the correction for the cell's size, mostly for the ions' polarisation beyond it. The motion and its forces are only those within the cell. By the forces that set off that motion, the phonons' mean energy is 46 meV, and so the Huang–Rhys factor is 8.4. That makes the band 0.31 eV wide at half its height in the cold, and 0.37 eV at 300 K. The two states' parabolas cross 0.33 eV up, which is the classical barrier to capture without light. Any error in DD-RSH-CAM's gap passes into these energies. This capture is at the level (+2/+1), 1.10 eV above the valence-band top and 0.96 eV below the conduction-band bottom. That isn't among the levels above, since the state at a charge of +2 misses being stable by 0.16 eV where it comes nearest. In that state, with one unpaired electron and 45% of the atoms' spin on one Hf and one B, it has 2 S at 1.89 Å and 3 Hf at 2.31 to 2.45 Å, where S had 3 Hf at 2.55 Å, and lies 2.1 Å off the site.", "That near the conduction-band bottom, and at so high a charge, (+1/−2) and (−2/−3) may not lie in the gap at all, given the error of the correction for the cell's size. At a charge of +5 the correction for the cell's size is −0.7 eV. It takes the charge as a point, and hasn't been tested here at so high a charge, so what rests on that state is less sure than usual."]}, "run_times": ["HSE06 single point, with a search for lower states, in our DFT code, 2 runs (54 atoms): 335 to 536 s each on 8 vCPUs (AMD EPYC).", "HSE06 relaxation, with a search for lower states, in our DFT code, 12 runs (54 atoms): 211 to 2,245 s each on 8 vCPUs (AMD EPYC, Intel Xeon).", "HSE06 band edges of the host in our DFT code (3 atoms): 7 s on 16 vCPUs (AMD EPYC).", "HSE06 relaxation of the host's own cell in our DFT code (3 atoms): 13 s on 8 vCPUs (Intel Xeon).", "HSE06 band edges of the host in our DFT code (3 atoms): 11 s on 8 vCPUs (AMD EPYC).", "DD-RSH-CAM single point, with a search for lower states, in our DFT code, 2 runs (54 atoms): 410 to 414 s each on 8 vCPUs (AMD EPYC, Intel Xeon).", "DD-RSH-CAM relaxation, with a search for lower states, in our DFT code, 12 runs (54 atoms): 252 to 4,227 s each on 8 vCPUs (AMD EPYC, Intel Xeon).", "DD-RSH-CAM band edges of the host in our DFT code (3 atoms): 7 s on 16 vCPUs (AMD EPYC).", "DD-RSH-CAM relaxation of the host's own cell in our DFT code (3 atoms): 11 s on 8 vCPUs (AMD EPYC).", "DD-RSH-CAM band edges of the host in our DFT code (3 atoms): 16 s on 8 vCPUs (Intel Xeon).", "HSE06 single point of a reference in our DFT code, 2 runs (12 to 32 atoms): 18 to 44 s each on 8 vCPUs (AMD EPYC).", "r²SCAN+rVV10 single point, with a search for lower states, in our DFT code, 6 runs (54 atoms): 44 to 172 s each on 8 vCPUs (AMD EPYC, Intel Xeon).", "r²SCAN+rVV10 single point of a reference in our DFT code, 2 runs (12 to 32 atoms): 3 to 5 s each on 8 vCPUs (AMD EPYC)."]}